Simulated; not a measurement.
{"formula": "TaNiB3", "space_group": "Cmcm", "property": "optical response and colour of a metal", "method": {"name": "r²SCAN", "program": "dft", "known_error": "In our tests on 21 metals, its reflectance near 633 nm missed the measured one by 4 percentage points in the median, but by 19 to 28 in copper, TiN and AuAl₂, and in an earlier test by 38 in VN."}, "notes": ["The spectrum is that of independent particles, without local fields or spin–orbit coupling. The free electrons' damping isn't calculated, but taken as 0.1 eV. The transitions between bands are smeared by 0.1 eV, and their lifetimes, which would smooth peaks and dips, are left out.", "A reflectance is a flat surface's at normal incidence, and the colour is that of its mirror reflection in daylight. They and ε are means over polarisations. The film is free-standing and has that mean ε, and the sunlight is AM1.5G. The sphere is far smaller than the wavelength, and a value for a range is a mean over photon energy.", "The lowest plasmon is taken as the first energy at which ε₁ rises through zero with an ε₂ under 2, or under 5 if that zero is sharp. The strongest peak of energy loss can lie far higher. Over 8 eV ε₁ often grazes zero, so the plasmon can be many eV wide, and another zero could have counted. Its energy hasn't been tested against measurement."], "values": {"unscreened_plasma_energy_of_free_electrons_eV": 3.87, "least_unscreened_plasma_energy_over_polarisations_eV": 3.61, "polarisation_of_plasmon_and_onset": "along c", "lowest_plasmon_eV": 23.88, "interband_onset_eV": null, "reflectance_percent": {"450 nm": 50, "550 nm": 54, "633 nm": 53, "650 nm": 53}, "permittivity_at_633_nm": {"ε1": 4.1, "ε2": 22}, "interband_ε2": {"0.5 eV": 60, "0.75 eV": 50, "1 eV": 36, "1.25 eV": 31, "1.5 eV": 29, "2 eV": 22, "3 eV": 16, "5 eV": 9.9}, "colour_CIELAB": {"L*": 78, "a*": -2, "b*": 3, "C*": 4}, "sunlight_absorbed_by_an_opaque_piece_percent": 43, "daylight_through_a_10_nm_film_percent": 20, "width_of_hyperbolic_range_eV": 0.0, "absorption_of_a_small_sphere_in_water_um2_per_um3": {"400 to 700 nm": 13, "700 to 1350 nm": 4.8}, "mean_interband_ε2_from_800_to_2500_nm": 40}, "structure": {"cell": {"a": 3.221, "b": 17.875, "c": 3.044}, "sites": [["Ta", "4c", 0, 0.0758, 0.25], ["Ni", "4c", 0, 0.7943, 0.25], ["B", "4c", 0, 0.3721, 0.25], ["B", "4c", 0, 0.4749, 0.25], ["B", "4c", 0, 0.6789, 0.25]], "relaxed_in": "r²SCAN", "starting_structure": "a calculated one from the Open Quantum Materials Database"}, "ground_state": {"method": "r²SCAN", "program": "dft", "energy_above_hull_meV_per_atom": 58, "magnetic_order": "none"}, "notes_on_the_results": {"notes": ["The free electrons' plasma energy is 3.87 eV (3.9 along a, 3.6 along b and 4.0 along c). The plasmon is given for light polarised along c, where the crystal conducts best. That polarisation's ε₁ first rises through zero at 0.86 eV, but with an ε₂ of 31 that is too damped to count as a plasmon. The lowest zero that is sharp, or has little loss, is the plasmon at 23.88 eV.", "For light polarised along c, the ε₂ of the transitions between bands is already over 1 at 0.3 eV, the lowest energy that is looked at, so no onset is given. A clear window, in which it stays under 1 just above the plasmon, is looked for only where the plasmon lies under 5 eV.", "At 633 nm, depending on the polarisation, it reflects 56% along a, 51% along b and 51% along c, a contrast of 5 points.", "The absorption of a small sphere of it in water has no strong, clear peak between 0.5 and 5 eV, but rises to 43 μm² per μm³ by 5 eV. The sphere's plasmon needs ε₁ near −3.5 and a small ε₂.", "From 2.28 eV to 3.91 eV, ε₁ is negative for one polarisation and positive for another, and that is the widest of several such stretches. But to count as hyperbolic it has to be larger in size than ε₂ in both, and no such range is 0.05 eV wide. Within that stretch it comes nearest at 3.16 eV, where ε is −3.5 + 13i along a, −0.32 + 20i along b and 3.8 + 13i along c."]}, "run_times": {"this_property": ["r²SCAN single point with independent-particle optics (10 atoms, 720 k-points, 360-point k-mesh for the optics, 93 bands, k·p interpolation between the k-points): 62 s on 4 vCPUs (AMD EPYC)."]}}